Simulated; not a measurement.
{"formula": "Sn(SO4)2", "space_group": "P2_1/c", "property": "effective masses", "method": {"name": "r²SCAN without spin–orbit coupling or phonons, as the bare bands' conductivity masses, averaged over each edge's carriers at 300 K", "program": "The DFT code and BoltzTraP2 26.3.1", "known_error": "We have no test on bands as narrow as its holes', whose masses depend strongly on the functional, and whose real carriers often hop as small polarons, while in our tests the electrons' masses of 12 semiconductors were 8% off HSE06's."}, "notes": ["A carrier's mass is the harmonic mean over directions.", "The distance to the next band is the least at one k-point, among the states within 0.1 eV of the edge.", "A density-of-states mass gives the effective density of states at 300 K, and can lie under the conductivity mass where a band isn't parabolic.", "Values are capped at 50 mₑ. A heavier mass is only rough, and the interpolation's noise can make it far too light.", "Coordinates of k are in the reciprocal axes of the conventional cell.", "The remaining notes are on the crystal's structure and ground state.", "The gap in r²SCAN is typically 20 to 30% too narrow, by our tests."], "caution": "Some of these results are doubtful; see the notes after them.", "values": {"electron_mass_mₑ": 0.66, "electron_masses_by_direction_mₑ": {"at 18° from the normal to the ab plane": 0.63, "along b": 0.67, "at 18° from a": 0.68}, "electron_density_of_states_mass_mₑ": 0.65, "effective_density_of_conduction_states_at_300_K_per_cm3": 1.3e+19, "conduction_bottom_at": "Γ", "distance_to_the_next_conduction_band_eV": 0.72, "hole_mass_mₑ": 23, "hole_masses_by_direction_mₑ": {"at 9° from the normal to the bc plane": 14, "along b": 24, "at 9° from c": "over 50"}, "hole_density_of_states_mass_mₑ": 17, "effective_density_of_valence_states_at_300_K_per_cm3": 1.8e+21, "valence_top_at": "near k = (0.43, 0.17, 0.17)", "distance_to_the_next_valence_band_eV": 0.0}, "structure": {"cell": {"a": 5.067, "b": 10.72, "c": 10.722, "beta": 92.04}, "sites": [["Sn", "2a", 0, 0, 0], ["Sn", "2d", 0.5, 0, 0.5], ["S", "4e", 0.0117, 0.1883, 0.4685], ["S", "4e", 0.4847, 0.0398, 0.8031], ["O", "4e", 0.0023, 0.6772, 0.163], ["O", "4e", 0.0626, 0.6867, 0.4813], ["O", "4e", 0.1665, 0.6007, 0.9633], ["O", "4e", 0.204, 0.0237, 0.8422], ["O", "4e", 0.2839, 0.161, 0.5245], ["O", "4e", 0.3442, 0.0305, 0.103], ["O", "4e", 0.4442, 0.6668, 0.7107], ["O", "4e", 0.4972, 0.5365, 0.1864]], "relaxed_in": "r²SCAN", "starting_structure": "a calculated one from the Open Quantum Materials Database"}, "ground_state": {"method": "r²SCAN", "program": "dft", "energy_above_hull_meV_per_atom": 0, "magnetic_order": "none"}, "notes_on_the_results": {"notes": ["Holes, whose edge lies at a point near k = (0.43, 0.17, 0.17): 14.4 mₑ at 9° from the normal to the bc plane, 24.4 along b and 51 at 9° from c, with a harmonic mean of 23.1. Their density-of-states mass, with all bands and valleys, is 17.4 mₑ. At the edge's own wavevector, the next band lies 0.02 eV lower. Among the states within 0.1 eV of the edge, that vertical distance falls to zero.", "HSE06 puts the valence top at zone-boundary point k = (0.5, 0.5, 0), so the holes' masses may differ from these."]}, "run_times": {"this_property": ["r²SCAN single point with band energies, 6 runs (44 atoms, 20 k-points): from 9 s (bands at 1 k-point) to 1.9 min (bands at 197 k-points) on 16 vCPUs (AMD EPYC), summing to 6.0 min.", "BoltzTraP2, band interpolation and Boltzmann transport (44 atoms, 17 bands, 427 irreducible k-points): 5 s on 4 vCPUs (AMD EPYC).", "Together these used 97 vCPU-minutes."]}}